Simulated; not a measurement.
{"property": "adsorption energy", "adsorbate": "HCOOH", "adsorbate_name": "formic acid", "adsorbate_formula": "CH2O2", "surface": "bare monoclinic WO₃(001)", "series": ["Adsorption of the carboxylic acids, RCOOH, on bare monoclinic WO₃(001), changing the group R", "Adsorption of HCOOH on bare oxides, changing the oxide"], "definition": "The energy of the slab with one adsorbate, less those of the relaxed clean slab and the free adsorbate, so that a negative one means binding. It has no zero-point, thermal or spin–orbit term.", "method": "Plane-wave PAW DFT, with a dipole correction and Gaussian smearing of 0.01 eV, extrapolated to none. r²SCAN+rVV10 relaxed the slabs at a cutoff of 570 eV with a shifted 2×2 mesh. rev-vdW-DF2, RPBE-D3, HSE06-D3 and ωB97M-V are self-consistent single points on those structures, at 510 eV (570 for ωB97M-V). D3 is the dftd3 library's, with zero damping for RPBE and Becke–Johnson damping for HSE06. The free adsorbate is in a box, at Γ. The DFT code's cutoffs are the middle of a smooth edge, and its single points have its search for lower electronic states. The slab's runs have no spin, and that with the adsorbate was tested for a magnetic state.", "slab": "The slab was cut from the bulk crystal, with 4 layers of octahedra, of which the lowest 2 are held. Half of the outer W keep their upright O. Its back is bare and relaxed. Its cell has 96 O and 32 W, and one adsorbate on one side, which is 0.92 per nm².", "search": "The learned potential PET-MAD with D3 proposed poses from 80 starts and 48 further moves. DFT took a few steps in 8 trials, and went on to relax 4. The search was for the whole molecule, and didn't look for its reactions, whose products may lie much lower. Starts were put in contact, so a barrier may lie between the gas and a structure here.", "known_errors": "Against 25 measured energies of small molecules on bare MgO, TiO₂ and ZnO, r²SCAN+rVV10 passed our check. It missed them by 0.12 eV on average (20% of their mean), always binding too strongly, and changes between like cases by 0.08 eV (23%). The other methods' errors in the energies were 9% in rev-vdW-DF2, 17% in RPBE-D3, 24% in HSE06-D3 and 19% in ωB97M-V. In 76 adsorptions of molecules on silicon and, less often, its oxide and nitride, mostly weak ones, the mean differences from our values corrected to CCSD(T) were 8% (0.05 eV) for r²SCAN+rVV10, 10% for rev-vdW-DF2, 12% for ωB97M-V, 15% for RPBE-D3 and 17% for HSE06-D3. In 70 random cases, two searches that were at least as thorough as this one differed by over 0.05 eV in five (by up to 1.2 eV, or about 50%), and in a sixth only one of them found a minimum with the molecule whole. So a lower structure is missed in a few per cent or more. In 25 cases, 1.3 to 2 times the area moved the energy by 0.02 eV on average (1%), and 0.19 at most. In 27 cases on nine crystalline faces, a slab half as thick again moved it by 0.01 eV on average (1%) and 0.08 at most, but on rutile TiO₂(110) the thickness moved it by up to 0.3 eV (12%).", "notes": ["The crystal's relaxed lattice is up to 2.5% from the measured one (Acta Cryst. B 25, 1420), and the slab's W planes lie 3 to 4% further apart than in that relaxed crystal."], "adsorption_energy_eV": {"r²SCAN+rVV10": -1.28, "rev-vdW-DF2": -1.08, "RPBE-D3": -0.69, "HSE06-D3": -1.04, "ωB97M-V": -1.19}, "agreement": "The 5 functionals agree on the sign. They span 0.59 eV, or 46% of r²SCAN+rVV10's value.", "log10_of_the_desorption_rate_per_s": {"about": "Only an estimate, which takes the binding energy for the barrier. Its prefactor of 1e16 per second is assumed, and could be off by two or three powers of ten. Each 0.1 eV of error in the energy is about another, and r²SCAN+rVV10 mostly binds too strongly, so the true rate is probably higher, and may lie outside the range. A reaction may come first.", "150 °C": {"r²SCAN+rVV10": 1, "range_over_the_functionals": [1, 8]}, "300 °C": {"r²SCAN+rVV10": 5, "range_over_the_functionals": [5, 10]}}, "in_r²SCAN+rVV10": {"geometry": {"about": "A bond here is a distance within 0.4 Å of the sum of two covalent radii, or 0.3 Å with H.", "binding": "1 of its O is bonded to 1 W of the surface. It donates 1 hydrogen bond.", "bonds_to_the_surface": {"adsorbate O (which had bonds to 1 C) to surface W (which had bonds to 5 O)": {"ang": [2.22], "bond_index_ICOBI": [0.27]}}, "hydrogen_bonds_ang": [{"adsorbate O–H···O": 1.67}], "height_of_its_lowest_O_over_the_outermost_O_ang": -0.15, "its_most_changed_bonds_free_and_adsorbed_ang": {"C–O": [[1.343, 1.295], [1.197, 1.226]], "O–H": [[0.97, 0.999]], "C–H": [[1.098, 1.092]]}, "largest_move_in_the_slab_but_for_H_ang": {"O": 0.17}, "shortest_distance_to_its_periodic_images_ang": 8.34}, "parts_of_the_energy_eV": {"straining_the_slab": 0.3, "straining_the_adsorbate": 0.1, "joining_the_two_in_those_shapes": -1.68}, "rVV10's_term_within_the_whole_eV": -0.25, "bader_charges_e": {"net_on_the_adsorbate's_atoms": 0.05, "at_its_closest_bonds_before_and_after": {"adsorbate O (which had bonds to 1 C)": [-1.21, -1.27], "surface W (which had bonds to 5 O)": [3.13, 3.19]}}, "dipole_of_the_free_adsorbate_debye": 1.55, "shift_of_the_vacuum_level_on_adsorption_eV": -0.56, "vibrations": {"about": "Harmonic and unscaled. The slab is fixed. Modes against the surface are rough, and those under 100 cm⁻¹ aren't listed.", "free_per_cm": [3706, 3030, 1809, 1400, 1300, 1117, 1044, 693, 631], "adsorbed_per_cm": [3136, 3100, 1697, 1433, 1399, 1268, 1064, 943, 696, 247, 208, 173, 160, 134], "change_of_zero_point_energy_on_adsorption_eV": 0.06}, "structure": {"about": "In Å, from the slab's nearest atom, with z along the outward normal.", "cell_ang": [[10.416, 0.0, 0.0], [-0.042, 10.416, 0.0], [0.0, 0.0, 33.0]], "adsorbate": ["O -1.89 -0.87 1.66", "C -2.49 -1.79 0.97", "O -2.09 -2.17 -0.13", "H -1.12 -0.52 1.13", "H -3.37 -2.21 1.46"], "nearest_atoms_of_the_slab": ["O 0.00 0.00 0.00", "W -2.15 -2.60 -2.31", "O -0.72 -1.38 -2.29", "O -3.36 -1.08 -2.24", "O -1.06 -4.01 -1.81", "O -4.74 -0.36 0.00", "O -3.68 -3.64 -1.79", "W 0.33 0.11 -1.68", "O -5.09 -5.11 0.04", "O -1.12 1.25 -2.14", "W -4.74 0.02 -1.66"]}}, "orbital_levels_from_the_vacuum_eV": {"about": "A thin slab's edges differ from a thick crystal's, and may be those of either face. An empty level within 1.2 eV of the vacuum is left out.", "r²SCAN+rVV10": {"clean_slab_over_the_whole_zone": {"highest_filled": -8.24, "lowest_empty": -6.9}, "free_adsorbate": {"highest_filled": -7.23}, "clean_slab_on_the_mesh": {"highest_filled": -8.37, "lowest_empty": -6.31}, "with_the_adsorbate_on_the_mesh": {"highest_filled": -7.81, "lowest_empty": -5.75, "shares_of_those_on_the_adsorbate": [0.0, 0.0]}}, "HSE06": {"clean_slab_over_the_whole_zone": {"highest_filled": -8.99, "lowest_empty": -6.78}, "free_adsorbate": {"highest_filled": -8.21}, "clean_slab_on_the_mesh": {"highest_filled": -9.12, "lowest_empty": -6.17}, "with_the_adsorbate_on_the_mesh": {"highest_filled": -8.56, "lowest_empty": -5.6, "shares_of_those_on_the_adsorbate": [0.0, 0.0]}}}, "runs_below": "They are those on the slab with its adsorbate, and any that ran out of memory. The references' had like inputs, and are left out with their warnings. The first steps were stopped after six on purpose, which the DFT code can call a failure.", "run_times": ["search for poses with the learned potential PET-MAD-S 1.6.0 and D3 (133 atoms): 1,668 s on 16 vCPUs (AMD EPYC).", "r²SCAN+rVV10 first steps from several poses in the DFT code, 2 runs (133 atoms): 1,090 to 2,036 s each on 8 vCPUs (Intel Xeon).", "r²SCAN+rVV10 relaxation, 4 runs (133 atoms): 150 to 671 s each on 8 vCPUs (AMD EPYC, Intel Xeon).", "r²SCAN+rVV10 forces at displaced structures, for vibrations, in the DFT code (133 atoms): 3,596 s on 8 vCPUs (AMD EPYC).", "r²SCAN+rVV10 single point, 2 runs (133 atoms): 481 to 1,318 s each on 16 vCPUs (Intel Xeon).", "rev-vdW-DF2 and RPBE single points (133 atoms): 184 s on 8 vCPUs (Intel Xeon).", "HSE06 single point (133 atoms): 2,562 s on 16 vCPUs (Intel Xeon).", "run in the DFT code that needed more memory: 1,960 s on 16 vCPUs (AMD EPYC).", "ωB97M-V single point (133 atoms): 3,691 s on 32 vCPUs (AMD EPYC)."]}